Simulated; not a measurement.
{"formula": "C10H11N3O2", "space_group": "P-1", "property": "band gap", "method": {"name": "HSE06, without phonons or spin–orbit coupling, but for the values that name the coupling", "program": "dft", "known_error": ""}, "notes": ["HSE06's band edges were sought on its k-mesh, at points where the ground state's bands lie at or near their edges, and where its own levels pointed to a narrower gap. So a place that symmetry doesn't fix is usually taken from those bands, and is only rough.", "Coordinates of k are in the reciprocal axes of the conventional cell."], "structure": {"cell": {"a": 4.167, "b": 11.225, "c": 11.642, "alpha": 114.96, "beta": 99.28, "gamma": 95.86}, "sites": [["C", "2i", 0.0064, 0.1808, 0.301], ["C", "2i", 0.0481, 0.216, 0.1988], ["C", "2i", 0.205, 0.1499, 0.1055], ["C", "2i", 0.2538, 0.1867, 0.0003], ["C", "2i", 0.3146, 0.717, 0.4209], ["C", "2i", 0.393, 0.7595, 0.3277], ["C", "2i", 0.397, 0.4412, 0.7837], ["C", "2i", 0.3893, 0.5921, 0.4067], ["C", "2i", 0.4689, 0.4839, 0.6916], ["C", "2i", 0.4654, 0.3204, 0.7729], ["H", "2i", 0.0505, 0.6974, 0.7995], ["H", "2i", 0.1007, 0.0942, 0.303], ["H", "2i", 0.1089, 0.8757, 0.5255], ["H", "2i", 0.1317, 0.1061, 0.9042], ["H", "2i", 0.1578, 0.2771, 0.0116], ["H", "2i", 0.3071, 0.065, 0.1071], ["H", "2i", 0.284, 0.5015, 0.8609], ["H", "2i", 0.3265, 0.5579, 0.4755], ["H", "2i", 0.4144, 0.5784, 0.6973], ["H", "2i", 0.4109, 0.2825, 0.8403], ["H", "2i", 0.5165, 0.2029, -0.0011], ["O", "2i", 0.176, 0.9503, 0.4109], ["O", "2i", 0.4362, 0.9217, 0.2568], ["N", "2i", 0.1401, 0.7474, 0.6113], ["N", "2i", 0.176, 0.7889, 0.5198], ["N", "2i", 0.333, 0.8831, 0.3316]], "relaxed_in": "r²SCAN+rVV10", "starting_structure": "a measured one from the Crystallography Open Database"}, "values": {"band_gap_eV": 2.03, "gap_type": "indirect", "valence_top_at": "zone-boundary point k = (−0.5, 0.5, 0.5)", "conduction_bottom_at": "zone-boundary point k = (0, 0.5, −0.5)", "least_direct_gap_eV": 2.24, "least_direct_gap_at": "near k = (0.4, 0.26, −0.52)", "band_gap_with_spin_orbit_eV": 2.03}, "ground_state": {"method": "r²SCAN+rVV10", "program": "dft", "energy_above_hull_meV_per_atom": 362, "band_gap_eV": 1.41, "magnetic_order": "none"}, "notes_on_the_results": {"notes": ["Spin–orbit coupling doesn't change the gap in r²SCAN on this structure, and so is taken not to change HSE06's.", "The remaining notes are on the crystal's structure and ground state.", "Its volume ends 9% smaller than in the measured structure from which it began. The calculation leaves out thermal and zero-point expansion."]}, "run_times": {"this_property": ["HSE06 single point with band energies (52 atoms, 32 k-points, bands at 5 k-points): 47 s on 32 vCPUs (Intel Xeon).", "r²SCAN single point, 2 runs (52 atoms): 8 s (20 k-points) and 22 s (90 k-points) on 16 vCPUs (Intel Xeon).", "r²SCAN single point with band energies, 2 runs (52 atoms, 20 k-points): 18 s (bands at 45 k-points) and 34 s (bands at 105 k-points) on 16 vCPUs (Intel Xeon).", "r²SCAN+SOC single point with band energies (52 atoms, 20 k-points, with a search for the band edges over many further k-points): 27 s on 16 vCPUs (Intel Xeon).", "Together these used 54 vCPU-minutes.", "Of these, the runs added for a study of the band edges with spin–orbit coupling (methods run: r²SCAN, r²SCAN+SOC) used 29 vCPU-minutes.", "A calculation may also rest on runs that weren't added for it."]}}